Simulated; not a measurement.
{"formula": "Sc8P3NS3", "space_group": "R-3m", "property": "optical response and colour of a metal", "method": {"name": "r²SCAN", "program": "dft", "known_error": "In our tests on 21 metals, its reflectance near 633 nm missed the measured one by 4 percentage points in the median, but by 19 to 28 in copper, TiN and AuAl₂, and in an earlier test by 38 in VN."}, "notes": ["The spectrum is that of independent particles, without local fields or spin–orbit coupling. The free electrons' damping isn't calculated, but taken as 0.1 eV. The transitions between bands are smeared by 0.1 eV, and their lifetimes, which would smooth peaks and dips, are left out.", "A reflectance is a flat surface's at normal incidence, and the colour is that of its mirror reflection in daylight. They and ε are means over polarisations. The film is free-standing and has that mean ε, and the sunlight is AM1.5G. The sphere is far smaller than the wavelength, and a value for a range is a mean over photon energy. The dip is the lowest clear local minimum from 390 to 750 nm, and its place is only rough.", "The lowest plasmon is taken as the first energy at which ε₁ rises through zero with an ε₂ under 2, or under 5 if that zero is sharp. The strongest peak of energy loss can lie far higher. Over 8 eV ε₁ often grazes zero, so the plasmon can be many eV wide, and another zero could have counted. Its energy hasn't been tested against measurement."], "values": {"unscreened_plasma_energy_of_free_electrons_eV": 2.96, "least_unscreened_plasma_energy_over_polarisations_eV": 2.74, "polarisation_of_plasmon_and_onset": "across c", "lowest_plasmon_eV": 18.07, "interband_onset_eV": null, "reflectance_percent": {"450 nm": 31, "550 nm": 26, "633 nm": 25, "650 nm": 26}, "permittivity_at_633_nm": {"ε1": 2.1, "ε2": 5.0}, "dip_in_reflectance": {"wavelength_nm": 610, "reflectance_percent": 24}, "interband_ε2": {"0.5 eV": 40, "0.75 eV": 15, "1 eV": 15, "1.25 eV": 13, "1.5 eV": 8.2, "2 eV": 4.9, "3 eV": 7.6, "5 eV": 7.0}, "colour_CIELAB": {"L*": 58, "a*": 1, "b*": -7, "C*": 7}, "sunlight_absorbed_by_an_opaque_piece_percent": 57, "daylight_through_a_10_nm_film_percent": 57, "width_of_hyperbolic_range_eV": 0.0, "absorption_of_a_small_sphere_in_water_um2_per_um3": {"400 to 700 nm": 16, "700 to 1350 nm": 14}, "mean_interband_ε2_from_800_to_2500_nm": 15}, "structure": {"cell": {"a": 7.306, "c": 17.952}, "sites": [["Sc", "6c", 0, 0, 0.2468], ["Sc", "18h", 0.1504, 0.8496, 0.5735], ["P", "9d", 0.5, 0, 0.5], ["N", "3b", 0, 0, 0.5], ["S", "9e", 0.5, 0, 0]], "relaxed_in": "r²SCAN", "starting_structure": "a calculated one from the Alexandria database"}, "ground_state": {"method": "r²SCAN", "program": "dft", "energy_above_hull_meV_per_atom": 80, "magnetic_order": "none"}, "notes_on_the_results": {"notes": ["The free electrons' plasma energy is 2.96 eV (3.1 across c and 2.7 along c). The plasmon is given for light polarised across c, where the crystal conducts best. That polarisation's ε₁ first rises through zero at 1.78 eV, but with an ε₂ of 5.6 that is too damped to count as a plasmon. The lowest zero that is sharp, or has little loss, is the plasmon at 18.07 eV.", "Up to 8 eV, the mean ε₂ of the transitions between bands has a local peak of 9.6 at 3.4 eV. For light polarised across c, the ε₂ of the transitions between bands is already over 1 at 0.3 eV, the lowest energy that is looked at, so no onset is given. A clear window, in which it stays under 1 just above the plasmon, is looked for only where the plasmon lies under 5 eV.", "Between 0.5 and 5 eV, a small sphere of it in water absorbs with its most prominent peak at 1.74 eV, where its cross-section for each volume is 24 μm² per μm³ and ε is −0.45 + 5.9i. By 5 eV that cross-section has risen further, to 47. The sphere's plasmon needs ε₁ near −3.5 and a small ε₂.", "From 6.69 eV to 7.25 eV, ε₁ is negative for one polarisation and positive for another. But to count as hyperbolic it has to be larger in size than ε₂ in both, and no such range is 0.05 eV wide. Within that stretch it comes nearest at 6.92 eV, where ε is −0.46 + 5.8i across c and 0.87 + 6.1i along c."]}, "run_times": {"this_property": ["r²SCAN single point with independent-particle optics (15 atoms, 6×6×6 k-mesh, 185 bands, k·p interpolation between the k-points): 60 s on 4 vCPUs (AMD EPYC)."]}}